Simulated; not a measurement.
{"formula": "CaAl2Sb2O7", "space_group": "R32", "property": "refractive index and optical absorption", "method": {"name": "r²SCAN by independent particles, moved to HSE06's gap, without excitons, local fields, phonons or spin–orbit coupling", "program": "dft", "known_error": "In our tests on 54 crystals with direct gaps over 1.2 eV, it missed the refractive index measured below the gap by 3% on average, while Abbe numbers were about a quarter too high, and absorption near the edge was often only half the measured."}, "notes": ["Local fields, which are strong in a molecule or a molecular ion, would lower the index most along its bonds, and can halve the birefringence.", "Coordinates of k are in the reciprocal axes of the conventional cell.", "The remaining notes are on the crystal's structure and ground state.", "The gap in r²SCAN is typically 20 to 30% too narrow, by our tests."], "structure": {"cell": {"a": 5.271, "c": 22.7}, "sites": [["Ca", "3a", 0, 0, 0], ["Al", "6c", 0, 0, 0.4239], ["Sb", "6c", 0, 0, 0.2221], ["O", "3b", 0, 0, 0.5], ["O", "18f", -0.0004, 0.6311, 0.0654]], "relaxed_in": "r²SCAN", "starting_structure": "a calculated one, made by putting other elements into a structure from the Materials Project or the Crystallography Open Database and relaxing it with the learned potential PET-OMat"}, "values": {"refractive_index_at_long_wavelengths": 1.86, "electronic_permittivity": 3.46, "refractive_index_at_589_nm": 1.91, "refractive_index_at_589_nm_by_polarisation": {"across c": 1.95, "along c": 1.82}, "birefringence_at_long_wavelengths": 0.115, "birefringence_at_589_nm": 0.134, "abbe_number": 25, "onset_of_direct_absorption_at_1_per_μm_eV": 4.65, "onset_above_band_gap_eV": 0.34, "onset_of_direct_absorption_at_10_per_μm_eV": 4.66, "direct_absorption_at_589_nm_per_μm": 0, "efficiency_of_an_ideal_solar_cell_0.5_μm_thick_by_direct_absorption_percent": 0.0}, "ground_state": {"method": "r²SCAN", "program": "dft", "energy_above_hull_meV_per_atom": 54, "magnetic_order": "none"}, "notes_on_the_results": {"notes": ["Every transition is moved up by 0.74 eV, which makes the least direct gap 4.65 eV, as in HSE06. The band gap in HSE06 is 4.31 eV, and without phonons nothing is absorbed between the two.", "The transition across r²SCAN's least direct gap, at a point near k = (0.32, 0.35, 0.2), is allowed: its Kane energy 2|p|²/m is 1.13 eV, as a mean over polarisations (1.6 across c and 0.12 along c). Another strong transition lies only 0.04 eV higher, and isn't counted.", "The polarisations' onsets lie close together: their spread, from where one reaches 1 per μm to where all do, is 0.02 eV.", "Up to 12 eV, the mean ε₂, smoothed, has 5 peaks, of which the lowest in energy and the most prominent are 4.1 at 5.4 eV, 2.9 at 6.5 eV, 3.7 at 8.0 eV and 3.7 at 9.2 eV.", "The onsets share the error of HSE06's gap. In our tests on crystals other than halides to which it gave 4 to 6 eV, HSE06 missed 14 measured band gaps by 0.4 eV on average, nearly always too narrow, and 28 edges of absorption by as much, either way."]}, "run_times": {"this_property": ["HSE06 single point with band energies (12 atoms, 36 k-points, bands at 2 k-points): 27 s on 16 vCPUs (Intel Xeon).", "r²SCAN single point with independent-particle optics, 2 runs (12 atoms, 108 k-points): 11 s (1 k-point for the optics, 27 empty bands) and 5.4 min (44 empty bands) on 4 vCPUs (AMD EPYC).", "Together these used 30 vCPU-minutes."]}}